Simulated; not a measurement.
{"formula": "SrAg2Zn2", "space_group": "I4/mmm", "property": "plasma frequency and Fermi velocity", "method": {"name": "r²SCAN", "program": "The DFT code and BoltzTraP2 26.3.1", "known_error": "In our tests on 28 metals, its plasma frequencies missed the measured ones by 13% in the median and were mostly too high, most of all in the magnets Fe and FeSn, at 1.7 and 2.6 times the measured."}, "notes": ["BoltzTraP2 interpolated the bands from 1221 irreducible k-points. The sums over the Fermi surface are at 300 K, without spin–orbit coupling. The plasma frequency is Drude's, unscreened. All electrons are taken to have one mean free path λ, which isn't calculated. Correlations that make electrons heavier are left out."], "values": {"plasma_frequency_eV": 5.75, "rms_fermi_velocity_1e5_m_per_s": 7.8, "resistivity_times_mean_free_path_1e-16_ohm_m2": 12.6, "lowest_plasma_frequency_eV": 5.24, "highest_plasma_frequency_eV": 5.99, "resistivity_times_mean_free_path_along_best_axis_1e-16_ohm_m2": 11.3, "resistivity_times_mean_free_path_along_worst_axis_1e-16_ohm_m2": 16.4}, "structure": {"cell": {"a": 4.684, "c": 9.855}, "sites": [["Sr", "2a", 0, 0, 0], ["Ag", "4d", 0, 0.5, 0.25], ["Zn", "4e", 0, 0, 0.3728]], "relaxed_in": "r²SCAN", "starting_structure": "a calculated one from the Open Quantum Materials Database"}, "ground_state": {"method": "r²SCAN", "program": "dft", "energy_above_hull_meV_per_atom": 36, "magnetic_order": "none"}, "notes_on_the_results": {"notes": ["The plasma frequency is 5.99 eV in the ab plane and 5.24 along c, with a root mean square of 5.75. On their own k-mesh, these sums have 0.45 states per eV and atom at the Fermi level.", "The resistivity times λ is 11.3 × 10⁻¹⁶ Ω m² in the ab plane and 16.4 along c, with a harmonic mean of 12.6."]}, "run_times": {"this_property": ["r²SCAN single point with band energies, 5 runs (5 atoms, 400 k-points): from 12 s (bands at 84 k-points) to 25 s (bands at 320 k-points) on 4 vCPUs (AMD EPYC), summing to 98 s.", "r²SCAN single point with band energies, 2 runs (5 atoms, 400 k-points): 7 s (bands at 452 k-points) and 12 s (bands at 1,221 k-points) on 16 vCPUs (AMD EPYC).", "BoltzTraP2, band interpolation and Boltzmann transport, 4 runs (5 atoms, 5 bands): from 11 s (84 irreducible k-points) to 20 s (1,221 irreducible k-points) on 4 vCPUs (Intel Xeon), summing to 59 s.", "Together these used 16 vCPU-minutes."]}}